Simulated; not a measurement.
{"formula": "Y6Ge2BiSe3", "space_group": "C2/m", "property": "optical response and colour of a metal", "method": {"name": "r²SCAN+rVV10", "program": "dft", "known_error": "In our tests on 21 metals, its reflectance near 633 nm missed the measured one by 4 percentage points in the median, but by 19 to 28 in copper, TiN and AuAl₂, and in an earlier test by 38 in VN."}, "notes": ["The spectrum is that of independent particles, without local fields or spin–orbit coupling. The free electrons' damping isn't calculated, but taken as 0.1 eV. The transitions between bands are smeared by 0.1 eV, and their lifetimes, which would smooth peaks and dips, are left out.", "A reflectance is a flat surface's at normal incidence, and the colour is that of its mirror reflection in daylight. They and ε are means over polarisations. The film is free-standing and has that mean ε, and the sunlight is AM1.5G. The sphere is far smaller than the wavelength, and a value for a range is a mean over photon energy.", "The lowest plasmon is taken as the first energy at which ε₁ rises through zero with an ε₂ under 2, or under 5 if that zero is sharp. The strongest peak of energy loss can lie far higher. Over 8 eV ε₁ often grazes zero, so the plasmon can be many eV wide, and another zero could have counted. Its energy hasn't been tested against measurement."], "values": {"unscreened_plasma_energy_of_free_electrons_eV": 3.08, "least_unscreened_plasma_energy_over_polarisations_eV": 2.92, "polarisation_of_plasmon_and_onset": "in the direction in which the crystal conducts best", "lowest_plasmon_eV": 15.69, "interband_onset_eV": 0.7, "reflectance_percent": {"450 nm": 34, "550 nm": 33, "633 nm": 36, "650 nm": 37}, "permittivity_at_633_nm": {"ε1": 6.5, "ε2": 9.9}, "interband_ε2": {"0.5 eV": 0.92, "0.75 eV": 0.8, "1 eV": 3.3, "1.25 eV": 7.6, "1.5 eV": 9.9, "2 eV": 9.6, "3 eV": 9.4, "5 eV": 8.3}, "colour_CIELAB": {"L*": 65, "a*": 2, "b*": 0, "C*": 2}, "sunlight_absorbed_by_an_opaque_piece_percent": 63, "daylight_through_a_10_nm_film_percent": 43, "width_of_hyperbolic_range_eV": 0.0, "absorption_of_a_small_sphere_in_water_um2_per_um3": {"400 to 700 nm": 14, "700 to 1350 nm": 5.0}, "mean_interband_ε2_from_800_to_2500_nm": 4.5}, "structure": {"cell": {"a": 18.166, "b": 4.168, "c": 8.364, "beta": 102.85}, "sites": [["Y", "4i", 0.1711, 0, 0.5761], ["Y", "4i", 0.1718, 0, 0.1014], ["Y", "4i", 0.4935, 0, 0.7362], ["Ge", "4i", 0.3328, 0, 0.6649], ["Bi", "2a", 0, 0, 0], ["Se", "2c", 0, 0, 0.5], ["Se", "4i", 0.3357, 0, 0.1663]], "relaxed_in": "r²SCAN+rVV10", "starting_structure": "a calculated one from the Alexandria database"}, "ground_state": {"method": "r²SCAN+rVV10", "program": "dft", "energy_above_hull_meV_per_atom": 37, "magnetic_order": "none"}, "notes_on_the_results": {"notes": ["The free electrons' plasma energy is 3.08 eV (3.3 along b, 3.0 at 42° from c and 2.9 at 30° from a). The plasmon is given for light polarised in the direction in which the crystal conducts best. That polarisation's ε₁ first rises through zero at 0.79 eV, but with an ε₂ of 3.9 that is too damped to count as a plasmon. With such a loss a zero counts only if its width is under a fifth of its energy, and this one's width is 0.16 eV, which depends on the assumed damping. The lowest zero that is sharp, or has little loss, is the plasmon at 15.69 eV.", "Up to 8 eV, the mean ε₂ of the transitions between bands has a local peak of 11 at 1.7 eV. For light polarised in the direction in which the crystal conducts best, the ε₂ of the transitions between bands first reaches 1 at 0.70 eV. A clear window, in which it stays under 1 just above the plasmon, is looked for only where the plasmon lies under 5 eV.", "At 633 nm, depending on the polarisation, the reflectance runs from 35 to 38%, a contrast of 4 points by the unrounded values.", "Between 0.5 and 5 eV, a small sphere of it in water absorbs with its most prominent peak at 0.76 eV, where its cross-section for each volume is 20 μm² per μm³ and ε is −3.9 + 2.4i for the polarisation that absorbs most. By 5 eV that cross-section has risen further, to 44. The sphere's plasmon needs ε₁ near −3.5 and a small ε₂.", "From 5.78 eV to 6.82 eV, ε₁ is negative for one polarisation and positive for another, and that is the widest of several such stretches. But to count as hyperbolic it has to be larger in size than ε₂ in both, and no such range is 0.05 eV wide. Within that stretch it comes nearest at 6.47 eV, where ε is −1.2 + 7.7i at 50° from c and 1.2 + 7.6i at 37° from a."]}, "run_times": {"this_property": ["r²SCAN+rVV10 single point with independent-particle optics (12 atoms, 240 k-points, 120-point k-mesh for the optics, 195 bands, k·p interpolation between the k-points): 49 s on 16 vCPUs (AMD EPYC)."]}}